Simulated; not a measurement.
{"formula": "Eu2Sn2O7", "space_group": "Fd-3m", "property": "phonon spectrum", "method": {"name": "harmonic phonons by finite displacements in r²SCAN", "program": "The DFT code for the forces and phonopy 4.13 for the interpolation, with our own scripts for the force constants and sums", "known_error": "In our tests of r²SCAN on magnetic insulators, mostly with a U, the highest optical frequency at Γ, without any longitudinal shift, was typically 1% from the measured one and at worst 35% (17 crystals), and the entropy, which lacks the spins' part, up to 22% too low (4)."}, "notes": ["The force constants are from frozen waves at 3 distinct wavevectors, on a superlattice that is at least 14 Å across.", "The LO–TO splitting is from Born charges and ε∞ found by perturbation theory with PBEsol+U, on the crystal as relaxed in PBEsol+U, with a U of 8.8 eV on Eu, so the longitudinal modes and the highest frequency are less sure than the rest.", "The sums over the modes are given whether or not the crystal survives to each temperature, and leave out anharmonicity, thermal expansion and the spins' part.", "An instability between the calculated wavevectors could be missed, as could a weak one to a uniform strain.", "The Debye temperature is that of a Debye spectrum with the same mean frequency, and can lie far from the usual one, which rests on the sound waves.", "The dispersion's lines are in the reciprocal axes of the conventional cell, and run from Γ up to the wave that doubles the primitive cell. A point with * is interpolated, which is least sure for the lowest branches, and can make a real mode imaginary. At ζ = 0 the longitudinal modes have their shift for that direction.", "The values leave out spin–orbit coupling.", "The remaining notes are on the crystal's structure and ground state.", "r²SCAN puts Eu's filled 4f levels too high, which narrows the gap of a compound of divalent Eu or closes it, and its volume can be 5% too small. It also binds trivalent Eu too weakly, by about 0.6 eV for each Eu atom beyond its usual error, in our test against measurement.", "Beside the open 4f shell of trivalent Ce, Eu or Yb, the gap in r²SCAN usually opens at the 4f levels, and was 4 to 8 times too narrow in our tests on five oxides.", "r²SCAN can choose the wrong magnetic order, or give one to a crystal that really has none."], "caution": "The crystal's structure or ground state is in some doubt; see the notes after the results.", "structure": {"origin_choice": 2, "cell": {"a": 10.507}, "sites": [["Eu", "16c", 0, 0, 0], ["Sn", "16d", 0.5, 0.5, 0.5], ["O", "8a", 0.125, 0.125, 0.125], ["O", "48f", 0.4153, 0.125, 0.125]], "relaxed_in": "r²SCAN", "starting_structure": "a calculated one from the Materials Project"}, "values": {"has_imaginary_modes": false, "highest_frequency_cm-1": 742, "optical_frequencies_at_gamma_cm-1": [82, 82, 82, 104, 104, 112, 112, 112, 141, 141, 141, 161, 161, 161, 182, 182, 211, 211, 211, 238, 241, 241, 241, 267, 296, 296, 296, 297, 297, 297, 309, 309, 309, 327, 327, 354, 354, 354, 376, 376, 376, 391, 391, 407, 407, 407, 451, 480, 491, 491, 491, 539, 539, 539, 606, 606, 606, 686, 686, 686, 723, 723, 723], "frequencies_at_zone_boundary_cm-1": {"L": [76, 76, 82, 82, 84, 110, 110, 119, 119, 127, 135, 135, 149, 153, 161, 161, 178, 183, 183, 188, 204, 204, 212, 212, 216, 249, 250, 280, 280, 284, 294, 305, 305, 312, 312, 317, 348, 348, 361, 361, 378, 378, 380, 383, 383, 394, 402, 402, 459, 459, 485, 491, 491, 504, 539, 561, 561, 609, 609, 643, 658, 658, 686, 732, 732, 734], "X": [84, 84, 95, 95, 95, 95, 106, 106, 131, 131, 136, 136, 167, 167, 168, 168, 175, 175, 176, 176, 188, 188, 213, 213, 228, 228, 255, 255, 272, 272, 304, 304, 311, 311, 325, 325, 354, 354, 358, 358, 360, 360, 365, 365, 404, 404, 406, 406, 459, 459, 484, 484, 501, 501, 542, 542, 591, 591, 625, 625, 671, 671, 693, 693, 741, 741]}, "dispersion_cm-1": {"(ζ, 0, 0)": {"ζ = 0": [0, 0, 0, 82, 82, 82, 104, 104, 112, 112, 116, 141, 141, 145, 161, 161, 161, 182, 182, 211, 211, 236, 238, 241, 241, 241, 267, 296, 296, 296, 297, 297, 297, 309, 309, 311, 327, 327, 354, 354, 376, 376, 376, 391, 391, 403, 407, 407, 451, 480, 491, 491, 491, 493, 539, 539, 539, 606, 606, 672, 686, 686, 686, 723, 723, 723], "ζ = 1/2*": [53, 53, 87, 88, 88, 94, 100, 114, 119, 119, 135, 135, 136, 155, 155, 156, 167, 180, 185, 199, 199, 224, 228, 228, 231, 253, 259, 264, 282, 282, 295, 295, 310, 310, 313, 313, 344, 353, 353, 364, 368, 369, 369, 383, 396, 399, 406, 406, 454, 468, 488, 488, 495, 502, 541, 541, 567, 598, 598, 671, 676, 677, 677, 714, 734, 734], "ζ = 1": [84, 84, 95, 95, 95, 95, 106, 106, 131, 131, 136, 136, 167, 167, 168, 168, 175, 175, 176, 176, 188, 188, 213, 213, 228, 228, 255, 255, 272, 272, 304, 304, 311, 311, 325, 325, 354, 354, 358, 358, 360, 360, 365, 365, 404, 404, 406, 406, 459, 459, 484, 484, 501, 501, 542, 542, 591, 591, 625, 625, 671, 671, 693, 693, 741, 741]}, "(ζ, ζ, 0)": {"ζ = 0": [0, 0, 0, 82, 82, 82, 104, 104, 112, 112, 116, 141, 141, 145, 161, 161, 161, 182, 182, 211, 211, 236, 238, 241, 241, 241, 267, 296, 296, 296, 297, 297, 297, 309, 309, 311, 327, 327, 354, 354, 376, 376, 376, 391, 391, 403, 407, 407, 451, 480, 491, 491, 491, 493, 539, 539, 539, 606, 606, 672, 686, 686, 686, 723, 723, 723], "ζ = 1/2*": [69, 74, 85, 89, 95, 101, 112, 117, 119, 128, 135, 137, 140, 150, 155, 164, 171, 179, 184, 194, 202, 204, 214, 215, 228, 243, 259, 266, 279, 284, 292, 295, 310, 313, 316, 317, 348, 354, 360, 361, 366, 368, 376, 385, 391, 398, 403, 405, 457, 462, 485, 490, 492, 502, 541, 555, 559, 611, 615, 631, 662, 678, 680, 720, 733, 740], "ζ = 1": [84, 84, 95, 95, 95, 95, 106, 106, 131, 131, 136, 136, 167, 167, 168, 168, 175, 175, 176, 176, 188, 188, 213, 213, 228, 228, 255, 255, 272, 272, 304, 304, 311, 311, 325, 325, 354, 354, 358, 358, 360, 360, 365, 365, 404, 404, 406, 406, 459, 459, 484, 484, 501, 501, 542, 542, 591, 591, 625, 625, 671, 671, 693, 693, 741, 741]}, "(ζ, ζ, ζ)": {"ζ = 0": [0, 0, 0, 82, 82, 82, 104, 104, 112, 112, 116, 141, 141, 145, 161, 161, 161, 182, 182, 211, 211, 236, 238, 241, 241, 241, 267, 296, 296, 296, 297, 297, 297, 309, 309, 311, 327, 327, 354, 354, 376, 376, 376, 391, 391, 403, 407, 407, 451, 480, 491, 491, 491, 493, 539, 539, 539, 606, 606, 672, 686, 686, 686, 723, 723, 723], "ζ = 1/4*": [46, 46, 83, 83, 87, 87, 106, 106, 116, 116, 134, 139, 139, 151, 155, 160, 160, 183, 183, 206, 206, 222, 231, 232, 232, 246, 257, 283, 283, 289, 295, 301, 301, 306, 306, 315, 344, 344, 364, 364, 370, 370, 377, 388, 388, 399, 405, 405, 453, 469, 489, 491, 491, 501, 539, 550, 550, 606, 606, 656, 673, 673, 686, 728, 728, 729], "ζ = 1/2": [76, 76, 82, 82, 84, 110, 110, 119, 119, 127, 135, 135, 149, 153, 161, 161, 178, 183, 183, 188, 204, 204, 212, 212, 216, 249, 250, 280, 280, 284, 294, 305, 305, 312, 312, 317, 348, 348, 361, 361, 378, 378, 380, 383, 383, 394, 402, 402, 459, 459, 485, 491, 491, 504, 539, 561, 561, 609, 609, 643, 658, 658, 686, 732, 732, 734]}}, "density_of_states": {"bin_width_cm-1": 40, "percent_of_modes": [0, 2, 11, 10, 9, 7, 5, 10, 6, 9, 4, 3, 6, 3, 2, 3, 4, 3, 4]}, "mean_frequency_cm-1": 333, "mean_frequency_by_element_cm-1": {"Eu": 131, "Sn": 217, "O": 423}, "debye_temperature_of_the_mean_frequency_K": 638, "widest_gap_cm-1": 44, "branch_groups": [{"branches": 48, "range_cm-1": [0, 407], "kinetic_energy_percent": {"O": 51, "Eu": 25, "Sn": 24}}, {"branches": 6, "range_cm-1": [451, 504], "kinetic_energy_percent": {"O": 94}}, {"branches": 12, "range_cm-1": [539, 742], "kinetic_energy_percent": {"O": 97}}], "zero_point_energy_meV_per_atom": 61.9, "vibrational_free_energy_meV_per_atom": {"50 K": 62, "100 K": 60, "200 K": 50, "298 K": 33, "600 K": -58, "1000 K": -235}, "vibrational_entropy_J_per_K_mol_atoms": {"50 K": 1.3, "100 K": 5.2, "200 K": 13.6, "298 K": 20.7, "600 K": 36.0, "1000 K": 48.2}, "isochoric_heat_capacity_J_per_K_mol_atoms": {"50 K": 3.1, "100 K": 8.5, "200 K": 15.9, "298 K": 19.7, "600 K": 23.3, "1000 K": 24.3}, "isochoric_specific_heat_at_298_K_J_per_g_K": 0.331, "mean_on_site_force_constant_N_per_m": {"Eu": 190, "Sn": 424, "O": 194}, "rms_displacement_along_one_axis_at_298_K_Å": {"Eu": 0.066, "Sn": 0.053, "O": 0.075}, "rms_displacement_along_one_axis_at_0_K_Å": {"Eu": 0.031, "Sn": 0.029, "O": 0.055}}, "ground_state": {"method": "r²SCAN", "program": "dft", "energy_above_hull_meV_per_atom": 0, "magnetic_order": "ferromagnetic"}, "notes_on_the_results": {"notes": ["The optical frequencies at Γ are without the shift of the longitudinal modes, which takes none above the highest.", "The zone's boundary is listed only where a wave doubles the cell. The softest mode there has 85% of its kinetic energy on Eu, and moves the atoms mostly across the wavevector. Eu moves furthest.", "The forces are those of its calculated ferromagnetic order at 0 K.", "The remaining notes are on the crystal's structure and ground state.", "Its Eu has a moment of about 6 μB, which marks it as trivalent, or nearly so. The real trivalent ion has no moment in its ground state, since its orbital moment, which is left out here, cancels its spin. r²SCAN also puts its one empty majority-spin 4f level at or just above the Fermi level, which closes any real gap or makes it far too narrow."]}, "run_times": {"this_property": ["r²SCAN single point, 20 runs (spin-polarised): from 15 s (22 atoms, 6×6×6 k-mesh) to 3.2 min (44 atoms, 108 k-points) on 16 vCPUs (AMD EPYC), summing to 42 min.", "PBEsol+U single point, 5 runs (22 atoms, spin-polarised): from 5 s (16 k-points, light settings) to 19 s (5×5×5 k-mesh) on 4 vCPUs (Intel Xeon), summing to 47 s.", "PBEsol+U search for the lowest filling of the orbitals, 2 runs (22 atoms, 2×2×2 k-mesh, spin-polarised, light settings): 12 to 56 s each on 4 vCPUs (Intel Xeon).", "PBEsol+U relaxation (22 atoms, 3×3×3 k-mesh, spin-polarised, 5 steps): 16 s on 4 vCPUs (Intel Xeon).", "PBEsol+U single point with band energies (22 atoms, 5×5×5 k-mesh, bands at 20 k-points, spin-polarised): 15 s on 16 vCPUs (AMD EPYC).", "PBEsol+U single point with band energies (22 atoms, 5×5×5 k-mesh, bands at 2 k-points, spin-polarised): 20 s on 4 vCPUs (Intel Xeon).", "PBEsol+U DFPT permittivity and Born charges with their ground state (22 atoms, 4×4×4 k-mesh, further k-points of its own for the field's response, spin-polarised): 72 s on 16 vCPUs (AMD EPYC).", "phonopy, phonon spectrum and thermal properties from given force constants (22 atoms): 4 s on 4 vCPUs (AMD EPYC).", "phonopy, phonon density of states from given force constants (22 atoms): 3 s on 4 vCPUs (AMD EPYC).", "phonopy, phonon dispersion from given force constants (22 atoms): 2 s on 4 vCPUs (AMD EPYC).", "Together these used 12 vCPU-hours."]}}